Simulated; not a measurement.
{"formula": "Mn3RhN", "space_group": "Pm-3m", "property": "surface energy and work function", "of": {"face": "(1 1 1)", "terminations": ["Mn3Rh, with N at 1.13 Å beneath it as cut", "N, with Mn3Rh at 1.13 Å beneath it as cut"]}, "method": {"name": "r²SCAN on a slab", "program": "dft", "known_error": "In our r²SCAN tests on four faces of Fe and Ni, work functions were 0.25 to 1.0 eV too low, and Fe's mean surface energy matched measurement; other magnets' are untested."}, "notes": ["The slab was started in the crystal's magnetic order, and no other was tried at the face.", "The surface stress is rough: in our test on one face of a metal, it went from 0.8 to 1.9 N/m with the mesh and the thickness.", "The moments are sizes, for each element's outermost atoms, however deep those lie. Each is within a sphere whose radius is about 0.4 of its atom's shortest bond, so a change in that bond at the face changes the value by that alone.", "The slab's two sides differ, so its energy and stress are their means, and any pair of numbers is in the order of the terminations.", "The slab is bare and stoichiometric. A learned potential (PET-OMat) chose its cut and starting positions, from which r²SCAN relaxed it, with its middle held. A reconstruction may have been missed, and no other thickness was tried.", "The remaining notes are on the crystal's structure and ground state.", "r²SCAN can give a metal moments that are too large, or that the real one lacks, and can choose the wrong order.", "r²SCAN's large moments on Mn made several metals' volumes over 5% too large in our tests."], "caution": "The crystal's structure or ground state is in some doubt; see the notes after the results.", "structure": {"cell": {"a": 3.927}, "sites": [["Mn", "3c", 0, 0.5, 0.5], ["Rh", "1a", 0, 0, 0], ["N", "1b", 0.5, 0.5, 0.5]], "relaxed_in": "r²SCAN", "starting_structure": "a measured one from the Crystallography Open Database", "slab": {"atoms": 50, "thickness_A": 11.3, "surface_cell": {"a": 5.59, "b": 9.56, "gamma": 90.0}}}, "values": {"mean_surface_energy_J_per_m2": 1.91, "work_function_eV": [4.5, 5.22], "mean_tensile_surface_stress_averaged_over_directions_N_per_m": 0.8, "outer_atoms_move_out_from_slab_middle_A": [{"Mn": 0.01, "Rh": -0.14}, {"N": -0.18}], "moment_within_spheres_of_topmost_atoms_μB": [{"Mn": 3.56}, {"Mn": 2.98}], "their_moment_within_spheres_in_the_crystal_μB": [{"Mn": 3.09}, {"Mn": 3.09}]}, "ground_state": {"method": "r²SCAN", "program": "dft", "energy_above_hull_meV_per_atom": 0, "magnetic_order": "antiferromagnetic"}, "notes_on_the_results": {"notes": ["The cut breaks 22.5 Mn–Mn (2.73 to 2.81 Å), 22.5 Mn–Rh (2.73 to 2.81 Å) and 11.2 Mn–N (1.94 to 1.98 Å) bonds per nm², for the two new faces together.", "Another cut of this face gives 1.91 J/m².", "The remaining notes are on the crystal's structure and ground state.", "Learned potentials relaxed some other structures of this formula and put them higher, and DFT didn't calculate them, so one may still be lower.", "In its magnetic order, a distortion strains the crystal by up to 1.2% and shifts atoms by up to 0.06 Å, which is averaged out in the structure that is given."]}, "run_times": {"this_property": ["The learned potential PET-OMat, first guess at the structure, which DFT may not use (10 atoms): 17 s on 4 vCPUs (AMD EPYC).", "The learned potential PET-OMat, screening and relaxations of candidate slabs, 3 runs (at most 96 atoms): from 44 s (1 face) to 2.2 min (7 faces) on 16 vCPUs, summing to 4.1 min.", "r²SCAN relaxation in a fixed cell, 5 runs (spin-polarised, cell with vacuum): from 60 s (20 atoms, 100 k-points, 5 steps) to 6.0 min (50 atoms, 28 k-points, 6 steps) on 16 vCPUs (AMD EPYC), summing to 16 min.", "r²SCAN single point, 8 runs (spin-polarised): from 23 s (10 atoms, 1,764 k-points) to 6.2 min (50 atoms, 60 k-points, cell with vacuum) on 16 vCPUs (AMD EPYC), summing to 17 min.", "Together these used 10 vCPU-hours.", "These runs were for 5 cuts of its faces together."]}}